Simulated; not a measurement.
{"formula": "MgHfO3", "space_group": "Cmcm", "property": "relaxed structure and formation energy", "method": {"name": "r²SCAN", "program": "dft", "known_error": "On oxides and halides in our tests, it missed measured formation enthalpies by 0.07 eV per atom and volumes by 1% on average. Its competing phases and elements may have used any of our builds. Put on one zero, their energies agreed within 0.13 meV per atom in nine of ten, but about one magnetic run in fifty ended in another state."}, "notes": ["A learned potential took the relaxation's first steps, and DFT finished it. No distortion of lower symmetry was looked for, except any that an order of spins or orbitals brings, so the crystal may be unstable against one.", "The values with spin–orbit coupling rest on a further run, with no atom moved. All the others leave it out.", "The hull is built from a list of measured and predicted phases of these elements, in the same method. Most of those were relaxed by a learned potential and then loosely by DFT, which in a few left the potential's cell as it was.", "In our tests the cohesive energies of 22 transition metals missed by 0.4 eV per atom on average, and a compound carries its elements' errors in proportion.", "A label such as Mg1 counts that element's sites, in the structure's order.", "The formation energy is relative to hcp Mg, hcp Hf and O₂ molecules.", "The gap in r²SCAN is typically 20 to 30% too narrow, by our tests."], "structure": {"cell": {"a": 7.812, "b": 7.741, "c": 7.769}, "sites": [["Mg", "4c", 0, 0.0193, 0.25], ["Mg", "4c", 0, 0.4533, 0.25], ["Hf", "8d", 0.25, 0.25, 0], ["O", "8e", 0.3366, 0, 0], ["O", "8f", 0, 0.1694, 0.569], ["O", "8g", 0.1671, 0.2296, 0.25]], "relaxed_in": "r²SCAN", "before_relaxation": {"source": "a guess, made by putting other elements into another crystal's structure, and relaxing or resizing it with learned potentials", "space_group": "Cmcm", "cell": {"a": 7.797, "b": 7.724, "c": 7.774}, "sites": [["Mg", "4c", 0, 0.0196, 0.25], ["Mg", "4c", 0, 0.4541, 0.25], ["Hf", "8d", 0.25, 0.25, 0], ["O", "8e", 0.3379, 0, 0], ["O", "8f", 0, 0.1687, 0.5695], ["O", "8g", 0.1675, 0.2282, 0.25]]}}, "values": {"formation_energy_eV_per_atom": -3.269, "energy_above_hull_meV_per_atom": 201, "cohesive_energy_eV_per_atom": 6.59, "band_gap_eV": 3.73, "gap_is_direct": true, "least_direct_gap_eV": 3.73, "density_g_per_cm3": 7.09, "volume_Å3_per_atom": 11.75, "magnetic_order": "none", "formation_energy_with_spin_orbit_eV_per_atom": -3.268, "band_gap_with_spin_orbit_eV": 3.73, "least_direct_gap_with_spin_orbit_eV": 3.73, "dimensions_of_bonding": 3, "is_polar": false, "nearest_neighbours_Å": {"Mg–O": 2.03, "Hf–O": 2.05}, "neighbours": {"Mg1": "6 O (2 at 2.03, 2 at 2.09 and 2 at 2.74 Å) [4 more O at 3.27 Å]", "Mg2": "6 O (2 at 2.17 and 4 at 2.35 Å)", "Hf": "6 O (4 at 2.05 and 2 at 2.12 Å) [HfO₆ octahedron, angles 86 to 94°]", "O1": "2 Hf at 2.05 Å (141° apart) and 2 Mg at 2.35 Å", "O2": "2 Mg at 2.03 and 2.74 Å and 2 Hf at 2.12 Å", "O3": "2 Hf at 2.05 Å and 2 Mg at 2.09 and 2.17 Å"}, "shortest_distances_of_other_pairs_Å": {"Mg–Hf": 3.17, "Mg–Mg": 3.36, "Hf–Hf": 3.87}, "lowest_mixture_of_other_formulas": [{"formula": "HfO2", "space_group": "P2_1/c", "share_of_atoms": 0.6, "formation_energy_eV_per_atom": -3.802, "structure_is_from": "the Materials Project"}, {"formula": "MgO", "space_group": "Fm-3m", "share_of_atoms": 0.4, "formation_energy_eV_per_atom": -2.973, "structure_is_from": "the Materials Project"}], "energy_above_that_mixture_meV_per_atom": 201}, "notes_on_the_results": {"notes": ["Through its 6 O, each Mg shares edges with 3 Mg and 4 Hf, and corners with 4 Hf. Through its 6 O, Hf shares edges with 4 Mg, and corners with 4 Mg and 6 Hf (Hf–O–Hf 134 to 142°).", "Another structure of this formula, one from Alexandria in space group R3c, lies 169 meV per atom below the crystal. That structure has a formation energy of −3.438 eV per atom and 11.4 Å³ per atom, and is listed with 10 atoms in its primitive cell. On its own mesh of k-points, that structure's gap is 5.9 eV in r²SCAN.", "The relaxed crystal is itself among the listed phases, one built by analogy with a form of SrHfO₃.", "No moments survive from a start with parallel spins.", "The band gap is direct, at Γ."]}, "run_times": {"relaxation_and_ground_state": ["The learned potential PET-MAD, first guess at the structure, which DFT may not use (20 atoms): 11 s on 4 vCPUs (AMD EPYC).", "r²SCAN single point, 3 runs (20 atoms): from 10 s (32 k-points) to 19 s (150 k-points) on 4 vCPUs (AMD EPYC), summing to 44 s.", "r²SCAN relaxation (20 atoms, 36 k-points, 5 steps): 17 s on 4 vCPUs (AMD EPYC).", "r²SCAN single point with band energies (20 atoms, 36 k-points, bands at 66 k-points): 9 s on 16 vCPUs (AMD EPYC).", "r²SCAN single point with band energies (20 atoms, 36 k-points, bands at 4 k-points): 9 s on 4 vCPUs (AMD EPYC).", "r²SCAN+SOC single point with band energies (20 atoms, 32 k-points, bands at 9 k-points): 11 s on 16 vCPUs (AMD EPYC).", "Together these used 11 vCPU-minutes."]}}